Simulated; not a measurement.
{"formula": "CaMoO4", "space_group": "I4_1/a", "property": "the optical frequencies, with the atoms that move in each", "method": {"name": "lattice dynamics at Γ, starting from the crystal as relaxed in optB86b-vdW", "program": "VASP 6.6.1", "run_in": "optB86b-vdW", "as_run": ["VASP calculated the vibrations at Γ from displacements in optB86b-vdW, for the relaxed crystal."], "in_general": "The harmonic frequencies at the zone centre of the primitive cell are calculated in the ground state's own method and magnetic order, for a metal or an insulator. They leave out the longitudinal shift, anharmonicity and the rest of the zone, so they can't show that a crystal is stable. Against 15 or more crystals' measurements, r²SCAN's and HSE06's highest frequency was typically 2 or 3% off, more if soft. Our DFT code gives the force constants, or VASP the forces on displaced atoms, from which our own scripts take them. The scripts impose the crystal's symmetry and the acoustic sum rule, and find the modes."}, "notes": ["VASP calculated the vibrations at Γ from displacements in optB86b-vdW, for the relaxed crystal."], "values": {"lowest_optical_vibration_at_Γ_in_cm⁻¹": 109, "highest_vibration_at_Γ_without_the_longitudinal_shift_in_cm⁻¹": 866}, "structure": {"origin_choice": 2, "cell": {"a": 5.225, "c": 11.381}, "sites": [["Ca", "4a", 0, 0.25, 0.125], ["Mo", "4b", 0, 0.25, 0.625], ["O", "16f", 0.1515, 0.006, 0.7102]], "relaxed_in": "optB86b-vdW", "starting_structure": "a measured one from the Crystallography Open Database"}, "notes_on_the_results": {"notes": ["Optical vibrations at Γ in cm⁻¹, each with the element that has the largest share of its kinetic energy: 109 (73% Mo), 144 (×2, 61% Mo), 145 (×2, 95% O), 188 (62% Ca), 189 (×2, 84% Ca), 202 (×2, 75% Ca), 207 (100% O), 214 (92% Ca), 239 (79% O), 259 (100% O), 269 (×2, 88% O), 306 (×2, 86% O), 312 (100% O), 322 (95% O), 383 (96% O), 395 (×2, 94% O), 420 (100% O), 420 (96% O), 761 (83% O), 780 (×2, 78% O), 782 (×2, 80% O), 829 (78% O), 865 (100% O), 866 (100% O). In a polar crystal these are the transverse frequencies.", "Each element's frequency in cm⁻¹, if one of its atoms moved in every primitive cell, all in step, with the other atoms held, as a root mean square over sites and directions: Ca 195, Mo 383 and O 497. The root mean square of all the frequencies at Γ, with the three acoustic ones as zero, is 442 cm⁻¹."]}, "run_times": {"this_calculation": ["VASP, optB86b-vdW forces in one displaced cell for Γ phonons, 10 runs (12 atoms, 75 k-points): 1.7 to 2.6 min each on 16 vCPUs, summing to 22 min."]}}